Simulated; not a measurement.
{"material": "amorphous Ba₀.₆Al₀.₄O₀.₇₃N₀.₃₁ on GaN", "family": "amorphous insulators on GaN and silicon carbide", "design": {"channel": "GaN", "host": "Ba", "guest": "Al", "share": 0.4, "nitrogen": 0.3}, "what": "band alignment of amorphous Ba₀.₆Al₀.₄O₀.₇₃N₀.₃₁ on GaN(0001)", "method": "The line-up is the mean of 10 stacks in r²SCAN, and the insulator's edges are the median of 6 vibrating cells in dielectric-dependent PBE0. All were quenched with the learned potential PET-MAD. The channel's edges are HSE06's, with spin–orbit coupling. The code is our DFT code, but for the channel's lattice and spin–orbit shift and the permittivity, which are VASP's. The interfaces are abrupt, with no interlayer. A stack has a gap if r²SCAN gives it over 0.3 eV at its one k-point. The others are averaged in, and the barriers are unsound if they are the majority. The optical permittivity is from r²SCAN in VASP.", "check_against_measurements": {"summary": "Barriers for holes were compared with 18 photoemission values from three groups, mostly of simple oxides on GaN. A change of insulator within one group's values was 0.63 eV off, against 1.03 eV for predicting no change, but among the metal oxides alone it was hardly better than predicting no change. Barriers for electrons failed the same check (1.6 eV off, no better than no change), and oxynitrides, the interface's own dipole and the other properties are unchecked.", "properties": {"barrier for holes": {"bar": "missed, with an error in a change of 0.63 eV, where 0.5 was allowed and predicting no change gives 1.03", "least_change_taken_as_resolved": "0.65 eV"}}, "failed": {"barrier for electrons": "an error in a change of 1.63 eV, against a bar of 0.50 and 1.60 for predicting no change"}}, "known_limit": "Against 12 measured cases on GaN and SiC, ten of this method's conduction edges were within about 0.8 eV, as often high as low. MgO's was about 3 eV too low, and that of an oxide of Al and Ti 1.5 eV too high. So a change in the barrier for electrons between insulators was no better than predicting none.", "caveats": ["By our own rule, a cell is partly crystallised if its cations' strongest Bragg peak is over half a perfect crystal's. Glassy ones have 0.15 to 0.4 of it, and some lie between.", "The hybrid's gaps of these glasses can miss those of real films by about 2 eV either way. Silica's is 9.9 eV against a measured 8.9 (Afanas'ev and Stesmans, 2000), and MgO's barriers on GaN are 2.3 eV for holes and 0.1 for electrons, against a measured 1.2 and 2.8 (Supardan and colleagues, 2019)."], "percent_of_stacks_with_a_gap": 60.0, "channel_gap_ev": 3.154, "values": {"electron_barrier_ev": 0.564, "hole_barrier_ev": -0.75, "insulator_gap_ev": 2.968}, "standard_errors_of_sampling": {"electron_barrier_ev": 0.252, "hole_barrier_ev": 0.236, "insulator_gap_ev": 0.101}, "partly_crystallised_but_counted_with_the_rest": {"stacks": "0 of 10", "cells_of_the_glass": "0 of 6"}, "definitions": "The barrier for holes is the channel's valence edge less the insulator's, and that for electrons is the insulator's conduction edge less the channel's. By our own rule, the glass's valence edge passes over one filled level for every 20 anions, which in oxides usually puts it 0.2 to 0.7 eV under the highest, and with nitrogen can put it further. Its conduction edge passes over up to as many empty levels that are spread over fewer than ten atoms.", "run_times": ["r²SCAN and HSE06 on the channel's crystal in our DFT code (4 atoms): 11 s on 16 vCPUs (Intel Xeon).", "melt, quench and vibrations of the glass with PET-MAD, 6 runs (102 atoms): 1,482 to 1,594 s each on 4 vCPUs (AMD EPYC).", "r²SCAN relaxation of the glass in our DFT code, 6 runs (102 atoms): 341 to 949 s each on 16 vCPUs (Intel Xeon).", "levels of the glass in our DFT code, once with HSE06 and twice with dielectric-dependent PBE0, 6 runs (102 atoms): 366 to 526 s each on 16 vCPUs (Intel Xeon).", "melt and quench of the insulator on the channel with PET-MAD, 10 runs (288 atoms): 949 to 1,962 s each on 16 vCPUs (AMD EPYC, Intel Xeon).", "r²SCAN relaxation of the stack in our DFT code, 10 runs (378 atoms): 636 to 1,596 s each on 16 vCPUs (Intel Xeon)."]}